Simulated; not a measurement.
{"formula": "TiFeCo2", "space_group": "P4/mmm", "property": "magnetic ground state among collinear orders", "method": {"name": "r²SCAN", "program": "dft", "known_error": "On metals of V to Ni other than oxides and halides in our tests, it told rightly whether a magnet has a net moment or is an antiferromagnet in 82 of 96, made strong magnets' net moments 14% too large on average, and gave moments to 13 of 22 that have no magnetic order. Its competing phases and elements may have used any of our builds. Put on one zero, their energies agreed within 0.13 meV per atom in nine of ten, but about one magnetic run in fifty ended in another state."}, "notes": ["The moments are spins alone, and a site's is that within a sphere whose radius is about 0.4 of its atom's shortest bond.", "The polarisation is averaged over about 0.1 eV.", "Moments that are too large can reverse the polarisation's sign, as they do in iron.", "r²SCAN puts the magnetic metals Cr, Fe and Co too low in energy beside many of their compounds, so one that has been made can seem unstable, most of all where that element is among its competing phases.", "In our tests r²SCAN made most magnetic metals' net moments too large, a few by over half. A weak moment can be several times too large, and even a large one may not be real."], "caution": "Some of these results are doubtful; see the notes after them.", "values": {"magnetic_order": "ferromagnetic", "kind_of_order_is_decided_in_this_method": true, "net_moment_μB_per_formula_unit": 5.55, "magnetisation_T": 1.31, "site_moments_μB": {"Ti": -0.31, "Fe": 3.13, "Co": 1.62}, "spin_polarisation_at_fermi_level_percent": 32, "list_of_orders": [{"order": "parallel spins", "energy_meV_per_magnetic_atom": 0}, {"order": "spins opposed in 1/4 of the Co–Fe pairs at 2.52 Å, 1/3 of the Co–Co pairs at 2.91 Å and none of the Fe–Fe pairs at 2.91 Å", "energy_meV_per_magnetic_atom": 134}, {"order": "spins opposed in 1/4 of the Co–Fe pairs at 2.52 Å, 1/3 of the Co–Co pairs at 2.91 Å and half of the Fe–Fe pairs at 2.91 Å", "energy_meV_per_magnetic_atom": 137}]}, "structure": {"cell": {"a": 4.11, "c": 2.914}, "sites": [["Ti", "1a", 0, 0, 0], ["Fe", "1c", 0.5, 0.5, 0], ["Co", "2e", 0, 0.5, 0.5]], "relaxed_in": "r²SCAN", "starting_structure": "a calculated one from the Alexandria database"}, "ground_state": {"method": "r²SCAN", "program": "dft", "energy_above_hull_meV_per_atom": 57}, "notes_on_the_results": {"notes": ["By their coarse meshes of k-points, the list's energies can be several meV off.", "The crystal's relaxation moved far from the starting structure.", "Another structure of this formula, one built by analogy with a form of TiMnCo₂, in space group Fm-3m, lies 51 meV per atom below the crystal.", "The opposed moments on Ti are too small to count in the order's name, and over 0.5 μB they would make it ferrimagnetic.", "This is the lowest state found from 17 collinear starts. The list's distances and energies, per Fe or Co atom, are from rougher runs with fewer k-points, on the structure relaxed from parallel spins. With the two compared states relaxed and with the full k-points, the best other state lies 121 meV per Fe or Co atom higher. The list leaves out further states, from +209 up."]}}